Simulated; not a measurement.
{"step": "SiHCl* → SiH* + Cl*", "face": "Ni(111)", "about": "Part of a network of reactions for the thermal atomic layer deposition of Ni on itself. The slab was cut from the crystal at rev-vdW-DF2's lattice (a = 3.497 Å), and is 6.1 Å thick, with its lowest 50% of atoms held. It's a magnet in rev-vdW-DF2, with up to 0.7 μB on an atom, and the learned potentials that proposed its structures take no spin. In rev-vdW-DF2's tests of this slab with Cl, CO and an adatom, a finer k-mesh than the energies' moved an energy of adsorption by up to 0.01 eV (0.8%), a wider cell (where the site was the same) by 0.007 eV (0.4%), and more held layers by 0.01 eV (0.6%), where the percentages are of those energies' mean size. r²SCAN+rVV10 makes the clean slab a stronger magnet than rev-vdW-DF2 does (0.81 μB an atom against 0.65), and can stand apart on it: counted from CH₄ and H₂, it puts a C atom 0.48 eV higher, against at most 0.13 on the pure metals without spin.", "method": "Plane-wave PAW DFT in our DFT code. rev-vdW-DF2 made the structures and vibrations, from starts that learned potentials proposed, and r²SCAN+rVV10, optB88-vdW and RPBE are single points on those structures. optB88-vdW is close kin to rev-vdW-DF2, so their agreement shows little, and RPBE has no dispersion, so it binds large fragments too weakly. A star marks what is adsorbed. Each fragment is alone in its cell on a clean face, where a film that grows is crowded and rough. Energies are electronic, with no zero-point energy unless they say so. The slab is Ni64, with its lowest 32 atoms held, in a cell of 0.85 nm² by 22.5 Å, with a dipole correction. Its k-mesh is 2×2 shifted for structures and 3×3 shifted for energies, which are extrapolated from a Gaussian smearing of 0.2 eV. Each energy had a search for lower electronic states. rev-vdW-DF2's also tested for a magnet, and the other methods have spin only where it found one. Wavenumbers are with the slab held still, so by the reduced mass the stretch of a bond to one of its atoms is too low, by up to about half where that atom is much the lighter. Reactants and products are each at their lowest found, and apart, from runs that aren't among those timed here. Atoms count as bonded within 1.22 times the sum of their covalent radii plus 0.1 Å, and hollows of different stacking aren't told apart.", "search": "The learned potential PET-MAD began 18 scans and 40 guesses with the bonds half made, and refined the lowest, which it also tried at 24 other places. Another learned potential climbed from 32 copies of the lowest tops. DFT tried 4 of the lowest paths, and a lower one may exist. Moves between sites and conformers are taken to be faster than the step. One calculator jumped between all these structures, which is the likely cause of any warning on its trajectory's energy.", "known_errors": ["Against 15 barriers of small molecules on Ru, Rh, Ir and NiAl, derived from measurements (three are those of functionals that match molecular beams, one of them RPBE), the mean absolute error was 0.41 eV (46% of the mean size) in rev-vdW-DF2, 0.50 (55%) in r²SCAN+rVV10, 0.35 (39%) in optB88-vdW and 0.16 (18%) in RPBE. On average rev-vdW-DF2 put the 7 from the gas 0.56 eV (77%) too low, the 5 splittings on the surface 0.29 eV (31%) too low and the 3 recombinations 0.28 eV (22%) too high. In rev-vdW-DF2, 29 differences between them of over 0.2 eV (0.87 on average) were 58% off, and 86% had the right sign. So rev-vdW-DF2 missed our pass mark (0.2 eV and 25%, with differences under 50% off and 85% right in sign). RPBE met it. Trends between faces are barely tested. No measured case had a halogen, a precursor or a large ligand, or was on Mo or a silicide.", "A random 162 steps were searched again on PET-MAD alone, about three times as hard and from another seed. In rev-vdW-DF2 its top was over 0.1 eV lower (about 14% of a typical barrier) in 24, and that much higher in 11. Only 10 of the lower ones were converged saddles that lead to the products, and those were at most 0.5 eV lower.", "As a test of the program alone, VASP made r²SCAN+rVV10 single points on the same structures for 1099 steps of smaller fragments without spin. Its barriers differed from our DFT code's by a mean 0.004 eV (0.6% of their mean size), and by at most 0.03."], "outcome": "The top is a saddle that was converged on DFT's forces, with a negative curvature along its mode. DFT relaxations from its two sides gave the structures before and after it. Those could stop at 0.05 eV/Å, so either may be a shelf and no true minimum.", "top_above_the_reactants_eV": {"rev-vdW-DF2": 0.11, "r²SCAN+rVV10": 0.08, "optB88-vdW": 0.13, "RPBE": 0.19, "range": "0.11 eV, 86% of their mean size (0.05 eV without RPBE)"}, "reaction_energy_eV": {"rev-vdW-DF2": -0.5, "r²SCAN+rVV10": -0.62, "optB88-vdW": -0.45, "RPBE": -0.3, "range": "0.32 eV, 68% of their mean size (0.17 eV without RPBE)", "signs": "agree"}, "rates": {"about": "By transition-state theory, at kT/h over the highest in free energy of the top and the two sides, with no tunnelling, diffusion or count of equivalent paths. Where two fragments meet, a constant is per site, and is to be multiplied by both coverages. The adsorbate's atoms vibrate harmonically on a rigid slab, with imaginary modes and those under 50 cm⁻¹ raised to that, which understates the entropy of what is loosely bound.", "°C": [200, 300, 400], "forward": {"rev-vdW-DF2_zero_point_change_to_the_top_eV": -0.01, "rev-vdW-DF2_prefactor_over_the_top_at_300_°C_per_s": "1.5e+12", "log10_rate_constant_per_s": {"rev-vdW-DF2": [11.1, 11.3, 11.5], "r²SCAN+rVV10": [11.4, 11.6, 11.7], "optB88-vdW": [10.8, 11.1, 11.3], "RPBE": [10.2, 10.6, 10.8], "range": [1.2, 1.0, 0.9], "range_without_RPBE": [0.6, 0.5, 0.4]}}, "backward": {"rev-vdW-DF2_zero_point_change_to_the_top_eV": 0.0, "rev-vdW-DF2_prefactor_over_the_top_at_300_°C_per_s": "8.3e+12", "log10_rate_constant_per_s": {"rev-vdW-DF2": [6.5, 7.6, 8.4], "r²SCAN+rVV10": [5.5, 6.8, 7.7], "optB88-vdW": [6.7, 7.8, 8.6], "RPBE": [7.7, 8.6, 9.3], "range": [2.2, 1.8, 1.6], "range_without_RPBE": [1.2, 1.0, 0.9]}}}, "in_rev-vdW-DF2": {"apart": {"SiHCl*": "Si to 4 Ni; Cl to 1 Ni", "Cl*": "Cl to 3 Ni", "SiH*": "Si to 3 Ni"}, "along_the_path": {"before": {"eV_against_the_top_on_the_structures_mesh": -0.11, "parting_Si1–Cl3_Å": 2.2, "bonded": "Si to 4 Ni; Cl to 1 Ni"}, "top": {"eV_against_the_top_on_the_structures_mesh": 0.0, "parting_Si1–Cl3_Å": 2.47, "bonded": "Si to 3 Ni; Cl to 1 Ni"}, "after": {"eV_against_the_top_on_the_structures_mesh": -0.58, "parting_Si1–Cl3_Å": 4.33, "bonded": "Si to 3 Ni; Cl to 3 Ni"}}, "at_the_top": {"bonds_to_the_slab_Å": {"Si1–Ni(s)": [2.17, 2.18, 2.32], "Cl3–Ni(s)": [2.28]}, "own_bonds_Å": {"Si1–H2": 1.49, "Si1–Cl3": 2.47}, "bader_charge_e": 0.22, "bader_charges_e": {"Si1": 1.35, "H2": -0.59, "Cl3": -0.54}, "work_function_eV": {"clean": 5.33, "with_it": 5.14}, "d_band_centre_of_the_bonded_atoms_when_clean_eV": -1.46, "moment_of_the_cell_μB": {"clean": 41.45, "with_it": 40.24}, "largest_move_of_a_slab_atom_Å": 0.1, "wavenumbers_cm-1": "98i 26 147 212 238 360 413 645 2129", "structure_Å": "Si1 0.00 0.00 1.69; H2 0.29 0.13 3.15; Cl3 -2.17 -1.03 2.26; Ni(s) -1.45 -0.87 0.10; Ni(s) 1.09 -0.89 0.02; Ni(s) -0.21 1.37 0.01"}}, "run_times": ["a search for a fragment's poses with the learned potential PET-MAD (67 atoms): 132 s on 16 vCPUs (Intel Xeon).", "a search for a step's saddles with the learned potential PET-MAD (67 atoms): 1,746 s on 16 vCPUs (Intel Xeon).", "rev-vdW-DF2 search for a saddle and its ends in our DFT code, with the learned potential PET-MAD choosing the steps, 2 runs (67 atoms): 560 to 1,338 s each on 16 vCPUs (AMD EPYC, Intel Xeon).", "rev-vdW-DF2 relaxation of a slab in our DFT code (64 atoms): 78 s on 16 vCPUs (AMD EPYC).", "rev-vdW-DF2 single point on a slab in our DFT code, with a search for lower electronic states, 3 runs (64 to 67 atoms): 133 to 168 s each on 16 vCPUs (AMD EPYC, Intel Xeon).", "r²SCAN+rVV10 single point on a slab in our DFT code, with a search for lower electronic states, 2 runs (64 to 67 atoms): 550 to 629 s each on 16 vCPUs (AMD EPYC, Intel Xeon).", "optB88-vdW single point on a slab in our DFT code, with a search for lower electronic states, 2 runs (64 to 67 atoms): 158 to 357 s each on 16 vCPUs (AMD EPYC, Intel Xeon).", "RPBE single point on a slab in our DFT code, with a search for lower electronic states, 2 runs (64 to 67 atoms): 156 to 316 s each on 16 vCPUs (AMD EPYC, Intel Xeon).", "searches for saddles and their ends with a learned potential, and not DFT (67 atoms): 14 s on one shared H100.", "rev-vdW-DF2 force constants of an adsorbate by finite differences in our DFT code (67 atoms): 387 s on 16 vCPUs (AMD EPYC)."]}